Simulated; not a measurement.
{"series": "Defects on B's site in cubic BN, at a charge of −1, as scatterers of heat", "what_changes": "the guest", "about": "These values are gathered from the members' own records, and the series may have further members that aren't given here. A pair of members is compared in the methods that have both. The methods disagree on it if two put it in opposite orders, each by more than any stated margin, and it's otherwise too close to tell if one is within that margin. Signs are counted likewise. A percentage is null where the mean size is within the margin. Agreement between methods doesn't show that they're right.", "quantities": [{"quantity": "the thermal resistivity that 1e20 defects per cm³ add at 300 K, in m K/kW", "methods_and_checks": ["Each value is from VASP's force constants in that method, our T-matrix for one defect, and phono3py's Boltzmann equation, with our own sum over the three lowest branches. HSE06 and PBEsol take part of their force constants from r²SCAN, so the three aren't independent. Scattering by free carriers is left out, and for dopants that give them the measured added resistivity is typically four times r²SCAN's. For other impurities r²SCAN's is typically off by a factor of 1.6, either way. Both missed our pass mark of 1.5. Defects nearly always lower the conductivity, so the tally of signs says little here."], "members": [{"member": "Be", "r²SCAN": 0.206, "HSE06": 0.19, "PBEsol": 0.206}, {"member": "C", "note": "In r²SCAN the guest has moved 0.7 Å off the site of the B that it replaces, so it isn't a plain substitution.", "r²SCAN": 1.05, "HSE06": 0.978, "PBEsol": 1.1}, {"member": "Mg", "r²SCAN": 1.5, "HSE06": 1.4, "PBEsol": 1.45}, {"member": "Fe", "r²SCAN": 1.92}, {"member": "Co", "r²SCAN": 1.77, "HSE06": 1.68, "PBEsol": 1.71}, {"member": "Cu", "note": "It's rough in r²SCAN and HSE06, for a reason that its own record gives.", "r²SCAN": 2.67, "HSE06": 2.82}, {"member": "Zn", "r²SCAN": 1.77, "HSE06": 1.67, "PBEsol": 1.72}], "agreement": {"all methods": {"on_each_member's_sign": {"agree": 6, "disagree": 0}, "on_each_pair's_order": {"agree": 14, "disagree": 1}}, "HSE06 against r²SCAN": {"on_each_member's_sign": {"agree": 6, "disagree": 0}, "on_each_pair's_order": {"agree": 14, "disagree": 0, "too_close_to_tell": 1}, "mean_difference": -0.038, "mean_absolute_difference_as_percent_of_the_mean_size": 5.9, "mean_absolute_difference_in_changes_between_members_as_percent_of_their_mean_size": 10.3}, "PBEsol against r²SCAN": {"on_each_member's_sign": {"agree": 5, "disagree": 0}, "on_each_pair's_order": {"agree": 9, "disagree": 0, "too_close_to_tell": 1}, "mean_difference": -0.022, "mean_absolute_difference_as_percent_of_the_mean_size": 3.3, "mean_absolute_difference_in_changes_between_members_as_percent_of_their_mean_size": 7.0}}}, {"quantity": "the fall in the conductivity, as a mean over directions, at 300 K with 1e20 defects per cm³, in per cent", "methods_and_checks": ["Each value is from VASP's force constants in that method, our T-matrix for one defect, and phono3py's Boltzmann equation, with our own sum over the three lowest branches. HSE06 and PBEsol take part of their force constants from r²SCAN, so the three aren't independent. Scattering by free carriers is left out, and for dopants that give them the measured added resistivity is typically four times r²SCAN's. For other impurities r²SCAN's is typically off by a factor of 1.6, either way. Both missed our pass mark of 1.5. Defects nearly always lower the conductivity, so the tally of signs says little here."], "members": [{"member": "Be", "r²SCAN": 14.0, "HSE06": 14.3, "PBEsol": 14.8}, {"member": "C", "note": "In r²SCAN the guest has moved 0.7 Å off the site of the B that it replaces, so it isn't a plain substitution.", "r²SCAN": 45.2, "HSE06": 46.2, "PBEsol": 48.1}, {"member": "Mg", "r²SCAN": 54.3, "HSE06": 55.1, "PBEsol": 55.0}, {"member": "Fe", "r²SCAN": 60.2}, {"member": "Co", "r²SCAN": 58.3, "HSE06": 59.7, "PBEsol": 59.1}, {"member": "Cu", "note": "It's rough in r²SCAN and HSE06, for a reason that its own record gives.", "r²SCAN": 67.8, "HSE06": 71.3}, {"member": "Zn", "r²SCAN": 58.3, "HSE06": 59.5, "PBEsol": 59.2}], "agreement": {"margin": 1.0, "all methods": {"on_each_member's_sign": {"agree": 6, "disagree": 0}, "on_each_pair's_order": {"agree": 14, "disagree": 0, "too_close_to_tell": 1}}, "HSE06 against r²SCAN": {"on_each_member's_sign": {"agree": 6, "disagree": 0}, "on_each_pair's_order": {"agree": 14, "disagree": 0, "too_close_to_tell": 1}, "mean_difference": 1.37, "mean_absolute_difference_as_percent_of_the_mean_size": 2.8, "mean_absolute_difference_in_changes_between_members_as_percent_of_their_mean_size": 5.8}, "PBEsol against r²SCAN": {"on_each_member's_sign": {"agree": 5, "disagree": 0}, "on_each_pair's_order": {"agree": 9, "disagree": 0, "too_close_to_tell": 1}, "mean_difference": 1.22, "mean_absolute_difference_as_percent_of_the_mean_size": 2.7, "mean_absolute_difference_in_changes_between_members_as_percent_of_their_mean_size": 4.4}}}, {"quantity": "the guest's mean stiffness against being moved alone, as a change in per cent from that of the atom that it replaces", "methods_and_checks": ["Each value is from VASP's force constants in that method, our T-matrix for one defect, and phono3py's Boltzmann equation, with our own sum over the three lowest branches. HSE06 and PBEsol take part of their force constants from r²SCAN, so the three aren't independent. Scattering by free carriers is left out, and for dopants that give them the measured added resistivity is typically four times r²SCAN's. For other impurities r²SCAN's is typically off by a factor of 1.6, either way. Both missed our pass mark of 1.5."], "members": [{"member": "Be", "r²SCAN": -30.0, "HSE06": -29.0, "PBEsol": -28.0}, {"member": "C", "note": "In r²SCAN the guest has moved 0.7 Å off the site of the B that it replaces, so it isn't a plain substitution.", "r²SCAN": 21.0, "HSE06": 24.0, "PBEsol": 17.0}, {"member": "Mg", "r²SCAN": -8.0, "HSE06": -11.0, "PBEsol": -10.0}, {"member": "Fe", "r²SCAN": -15.0}, {"member": "Co", "r²SCAN": -6.0, "HSE06": -7.0, "PBEsol": -11.0}, {"member": "Cu", "note": "It's rough in r²SCAN and HSE06, for a reason that its own record gives.", "r²SCAN": -19.0, "HSE06": -21.0}, {"member": "Zn", "r²SCAN": -9.0, "HSE06": -12.0, "PBEsol": -12.0}], "agreement": {"margin": 2.0, "all methods": {"on_each_member's_sign": {"agree": 6, "disagree": 0}, "on_each_pair's_order": {"agree": 12, "disagree": 0, "too_close_to_tell": 3}}, "HSE06 against r²SCAN": {"on_each_member's_sign": {"agree": 6, "disagree": 0}, "on_each_pair's_order": {"agree": 13, "disagree": 0, "too_close_to_tell": 2}, "mean_difference": -0.833, "mean_absolute_difference_as_percent_of_the_mean_size": 14.0, "mean_absolute_difference_in_changes_between_members_as_percent_of_their_mean_size": 14.6}, "PBEsol against r²SCAN": {"on_each_member's_sign": {"agree": 5, "disagree": 0}, "on_each_pair's_order": {"agree": 7, "disagree": 0, "too_close_to_tell": 3}, "mean_difference": -2.4, "mean_absolute_difference_as_percent_of_the_mean_size": 21.6, "mean_absolute_difference_in_changes_between_members_as_percent_of_their_mean_size": 15.2}}}]}